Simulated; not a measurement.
{"formula": "Fr2In2(Te4O10)(TeO3)2", "space_group": "P-1", "property": "electric field gradients and quadrupole couplings", "method": {"name": "r²SCAN", "program": "dft", "known_error": "In our tests on 74 crystals, 83 quadrupole couplings of various elements lay typically 10% from the measured ones, and within 25% four times in five, though small ones can be far off."}, "notes": ["The gradients are for atoms at rest. Vzz is the tensor's principal value of largest size. A coupling is the size of eQVzz/h, for the isotope's tabulated quadrupole moment Q (Stone, IAEA, INDC(NDS)-0833, 2021). A site's number counts its element's sites in the structure's order.", "Spin–orbit coupling is left out, which can move the gradients at and beside In and Te. In our tests it moved some heavy elements' by next to nothing, and Bi's in Bi₂Se₃ by over half.", "We haven't compared a gradient at Fr with measurement, so the known error doesn't cover it.", "The remaining notes are on the crystal's structure and ground state.", "Nearly all the compounds of Fr from which the hull is built are copies of like elements' compounds, so a missing competing phase is likelier than usual.", "The gap in r²SCAN is typically 20 to 30% too narrow, by our tests."], "caution": "Some of these results are doubtful; see the notes after them.", "values": {"sites": {"Fr": {"Vzz_1e21_V_per_m2": -11.2, "asymmetry": 0.89}, "In1": {"Vzz_1e21_V_per_m2": -4.72, "asymmetry": 0.94, "Vzz_axis": "at 34° to its shortest bond (to O)", "isotope": "115In", "quadrupole_coupling_size_MHz": 88.1, "highest_NQR_line_MHz": 13.6}, "In2": {"Vzz_1e21_V_per_m2": 3.84, "asymmetry": 0.82, "Vzz_axis": "at 71° to its shortest bond (to O)", "isotope": "115In", "quadrupole_coupling_size_MHz": 71.6, "highest_NQR_line_MHz": 11.3}, "Te1": {"Vzz_1e21_V_per_m2": -43.4, "asymmetry": 0.27}, "Te2": {"Vzz_1e21_V_per_m2": -51.9, "asymmetry": 0.53}, "Te3": {"Vzz_1e21_V_per_m2": -40.8, "asymmetry": 0.02}, "O1": {"Vzz_1e21_V_per_m2": 11.2, "asymmetry": 0.54, "isotope": "17O", "quadrupole_coupling_size_MHz": 6.95, "highest_NQR_line_MHz": 1.98}, "O2": {"Vzz_1e21_V_per_m2": 12.4, "asymmetry": 0.11, "isotope": "17O", "quadrupole_coupling_size_MHz": 7.67, "highest_NQR_line_MHz": 2.29}, "O3": {"Vzz_1e21_V_per_m2": 10.7, "asymmetry": 0.29, "isotope": "17O", "quadrupole_coupling_size_MHz": 6.64, "highest_NQR_line_MHz": 1.96}, "O4": {"Vzz_1e21_V_per_m2": 11.3, "asymmetry": 0.53, "isotope": "17O", "quadrupole_coupling_size_MHz": 7.01, "highest_NQR_line_MHz": 2.01}, "O5": {"Vzz_1e21_V_per_m2": 10.2, "asymmetry": 0.41, "isotope": "17O", "quadrupole_coupling_size_MHz": 6.31, "highest_NQR_line_MHz": 1.84}, "O6": {"Vzz_1e21_V_per_m2": 10.6, "asymmetry": 0.35, "isotope": "17O", "quadrupole_coupling_size_MHz": 6.58, "highest_NQR_line_MHz": 1.93}, "O7": {"Vzz_1e21_V_per_m2": 10.8, "asymmetry": 0.17, "isotope": "17O", "quadrupole_coupling_size_MHz": 6.67, "highest_NQR_line_MHz": 1.99}, "O8": {"Vzz_1e21_V_per_m2": 11.2, "asymmetry": 0.15, "isotope": "17O", "quadrupole_coupling_size_MHz": 6.96, "highest_NQR_line_MHz": 2.08}}}, "structure": {"cell": {"a": 5.849, "b": 7.929, "c": 11.416, "alpha": 79.26, "beta": 89.43, "gamma": 69.79}, "sites": [["Fr", "2i", 0.184, 0.6086, 0.3413], ["In", "1a", 0, 0, 0], ["In", "1f", 0.5, 0, 0.5], ["Te", "2i", 0.0755, 0.8287, 0.6537], ["Te", "2i", 0.2169, 0.5159, 0.9212], ["Te", "2i", 0.4868, 0.0215, 0.1663], ["O", "2i", 0.1121, 0.4693, 0.1006], ["O", "2i", 0.1698, 0.7606, 0.921], ["O", "2i", 0.1618, 0.2152, 0.4309], ["O", "2i", 0.222, 0.5808, 0.7357], ["O", "2i", 0.237, 0.1257, 0.8997], ["O", "2i", 0.2792, 0.894, 0.1448], ["O", "2i", 0.3015, 0.812, 0.5364], ["O", "2i", 0.4154, 0.0794, 0.6726]], "relaxed_in": "r²SCAN", "starting_structure": "a guess, made by putting other elements into another crystal's structure, with its cell estimated from like compounds, by learned potentials and a fit to DFT's volumes"}, "ground_state": {"method": "r²SCAN", "program": "dft", "energy_above_hull_meV_per_atom": 0, "magnetic_order": "none"}, "notes_on_the_results": {"notes": ["By Löwdin's projections, In1's p orbital along the axis of Vzz holds 0.43 electrons, and the two across it 0.40 each on average; In2's p orbital along the axis of Vzz holds 0.38 electrons, and the two across it 0.42 each on average. These counts move charge from anions to cations, so they compare only between sites with like neighbours, and to about 0.03 electron. In our tests an imbalance of under 0.2 electron followed the gradient poorly.", "Where the asymmetry is near 1, Vzz's sign and axis say little."]}, "run_times": {"this_property": ["r²SCAN single point with electric field gradients (26 atoms, 100 k-points): 35 s on 16 vCPUs (Intel Xeon).", "r²SCAN single point (26 atoms, 100 k-points): 79 s on 16 vCPUs (Intel Xeon).", "Together these used 30 vCPU-minutes."]}}